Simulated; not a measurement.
{"formula": "SrAuZn2Ga", "space_group": "I4mm", "property": "phonon-limited electrical resistivity", "method": {"name": "An attempt at harmonic phonons and their coupling to the electrons by linear response in PBEsol, with spin–orbit coupling", "program": "dft", "known_error": "In our tests on 16 heavy metals it gave 0.6 to 1.3 times the measured resistivities, and typically 0.85 times."}, "notes": ["The second relaxation has no spin–orbit coupling.", "It's in PBEsol since we don't run r²SCAN's linear response with spin–orbit coupling."], "values": {"resistivity_300K_microohm_cm": null}, "structure": {"cell": {"a": 4.412, "c": 10.637}, "sites": [["Sr", "2a", 0, 0, 0], ["Au", "2a", 0, 0, 0.3829], ["Zn", "4b", 0, 0.5, 0.2462], ["Ga", "2a", 0, 0, 0.6252]], "relaxed_in": "r²SCAN", "starting_structure": "a calculated one from the Open Quantum Materials Database"}, "ground_state": {"method": "r²SCAN", "program": "dft", "energy_above_hull_meV_per_atom": 10, "magnetic_order": "none"}, "notes_on_the_results": {"notes": ["No value is given. Its phonons are real at the calculated wavevectors but come out imaginary between them, as they do in a crystal that is nearly unstable, or on a mesh that is too coarse. One such is 2.5i meV, which may be a real instability or the interpolation's fault. There were 3 runs, in which the phonons' mesh, the k-points and the Fermi surface's mesh stood for supercells of the following widths. At 12, 37 and 99 Å, a calculated phonon was imaginary, at 1.6i meV. At 16, 33 and 98 Å, a calculated phonon was imaginary, at 1.5i meV. At 22, 44 and 131 Å, some phonons came out imaginary between the calculated wavevectors. No larger mesh was tried, by our limits on a calculation's memory and time. For the linear response, the crystal was first relaxed again in PBEsol, where its volume is 2.3% smaller."]}, "run_times": {"this_property": ["PBEsol single point, 2 runs (5 atoms): 8 s (75 k-points) and 12 s (864 k-points) on 4 vCPUs (Intel Xeon).", "PBEsol relaxation (5 atoms, 400 k-points, 5 steps): 19 s on 4 vCPUs (Intel Xeon).", "PBEsol+SOC DFPT electron–phonon coupling with its ground state, Boltzmann resistivity and Eliashberg equations, completed despite an imaginary phonon, 3 runs (5 atoms): from 98 min (256 k-points, 32-point q-mesh, 6,912-point fine k- and q-mesh) to 13 h (600 k-points, 75-point q-mesh, 16,200-point fine k- and q-mesh) on 60 vCPUs (Intel Xeon), summing to 19 h.", "Together these used 1159 vCPU-hours."]}}